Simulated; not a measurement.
{"formula": "Ca2SiO4", "space_group": "P2_1/m", "property": "dielectric response", "method": {"name": "r²SCAN perturbation theory, at 0 K", "program": "dft", "known_error": "In our tests against measurements, in r²SCAN, electronic permittivities of main-group and closed-shell compounds were typically 4% too high (65 crystals)."}, "notes": ["The indices and the reflectance, at normal incidence, hold well below the gap and above the vibrations, and the polarisability is by Clausius and Mossotti's relation. A single permittivity is a mean over directions, and the single index and the reflectance follow from the mean electronic permittivity. The principal indices are listed lowest first, and the birefringence is their spread.", "Tensors have x along a and y in the plane of a and b, and a Born tensor is that of the atom at its site's listed position, with a row for each direction of the field. An element's sites are numbered in the structure's order.", "The listed frequencies are harmonic, at Γ and transverse, with each degenerate set given once, and a negative one is imaginary. Stability away from Γ wasn't calculated.", "The remaining notes are on the crystal's structure and ground state.", "The gap in r²SCAN is typically 20 to 30% too narrow, by our tests."], "caution": "Some of these results are doubtful; see the notes after them.", "values": {"static_permittivity": null, "electronic_permittivity": 2.97, "ionic_permittivity": null, "refractive_index": 1.72, "principal_refractive_indices": [1.707, 1.727, 1.738], "birefringence": 0.031, "reflectance_below_the_gap": 0.071, "electronic_polarisability_Å3_per_formula_unit": 8.67, "static_permittivity_tensor": null, "electronic_permittivity_tensor": [[3.0, 0, -0.04], [0, 2.98, 0], [-0.04, 0, 2.93]], "born_charges_e": [{"site": "Ca1", "mean": 2.41, "tensor": [[2.41, 0.07, -0.11], [-0.07, 2.37, 0.1], [-0.11, 0, 2.44]]}, {"site": "Ca2", "mean": 2.43, "tensor": [[2.43, 0, -0.03], [0, 2.58, 0], [-0.02, 0, 2.28]]}, {"site": "Si", "mean": 2.91, "tensor": [[3.0, 0, -0.07], [0, 2.94, 0], [-0.07, 0, 2.79]]}, {"site": "O1", "mean": -1.95, "tensor": [[-2.35, 0, -0.27], [0, -1.6, 0], [-0.33, 0, -1.9]]}, {"site": "O2", "mean": -1.94, "tensor": [[-1.79, 0, -0.01], [0, -1.58, 0], [0.01, 0, -2.46]]}, {"site": "O3", "mean": -1.93, "tensor": [[-1.85, -0.33, 0.25], [-0.31, -2.36, 0.19], [0.26, 0.19, -1.58]]}], "infrared_active_frequencies_cm-1": [-74, 93, 157, 173, 193, 242, 250, 260, 294, 305, 305, 311, 375, 447, 476, 503, 530, 821, 855, 930, 945], "permittivity_that_each_adds": null, "other_optical_frequencies_cm-1": [75, 81, 177, 210, 223, 250, 254, 291, 336, 389, 414, 498, 543, 545, 825, 858, 933, 975], "highest_polar_longitudinal_frequency_cm-1": 1025}, "measured": ["Measured on Ca2SiO4 (larnite): refractive index 1.715 (at 589 nm, single tabulated value).", "Measured on Ca2SiO4 (β (larnite), P21/c): refractive index 1.715 (at 589 nm).", "Measured on Ca2SiO4 (β, P21/c): size of the birefringence 0.016."], "structure": {"cell": {"a": 5.308, "b": 6.992, "c": 5.472, "beta": 115.65}, "sites": [["Ca", "2a", 0, 0, 0], ["Ca", "2e", 0.2895, 0.25, 0.649], ["Si", "2e", 0.6474, 0.25, 0.3479], ["O", "2e", 0.3046, 0.25, 0.226], ["O", "2e", 0.7629, 0.25, 0.6823], ["O", "4f", 0.2406, 0.5618, 0.7463]], "relaxed_in": "r²SCAN", "starting_structure": "a calculated one from the Alexandria database"}, "ground_state": {"method": "r²SCAN", "program": "dft", "energy_above_hull_meV_per_atom": 35, "magnetic_order": "none"}, "notes_on_the_results": {"notes": ["The static permittivity is too unsure to count as a result. A vibration at Γ is imaginary, at 74i cm⁻¹, so in r²SCAN the crystal would distort, unless zero-point motion or heat holds it. The ions' response holds only at a minimum. Moving the atoms along the vibration at 74i cm⁻¹ would lower the space group to Pm. From the electrons and the real vibrations alone, the static permittivity would be 8.17 along b, and from 6.83 to 9.16 in the plane of a and c, with a mean of 8.05. That leaves out a polar vibration that came out imaginary or at zero, so a real crystal's value may be far higher for a field along that vibration's dipole.", "The lowest optical vibration's kinetic energy is 62% O and 35% Ca, and the highest one's 56% O and 44% Si.", "By site, the lowest vibration's kinetic energy is 50% O3 and 34% Ca2.", "The structure's symmetry forbids piezoelectricity.", "The remaining notes are on the crystal's structure and ground state.", "The crystal lies 35 meV per atom above another structure of this formula, a measured one (COD 9014595) in space group Pnma."]}, "run_times": {"this_property": ["r²SCAN DFPT Γ-point phonons, permittivity and Born charges with their ground state (14 atoms, 48 k-points, further k-points of its own for the field's response): 15 s on 16 vCPUs (AMD EPYC)."]}}